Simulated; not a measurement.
{"material": "amorphous In₅₂Zn₃₆Sn₁₂ oxide", "family": "amorphous oxide semiconductors", "design": {"base": "In", "second": "Zn", "second_percent": 36, "third": "Sn", "third_percent": 12, "fourth": null, "fourth_percent": 0}, "nominal_atomic_percent": {"In": 21.85, "O": 57.98, "Sn": 5.04, "Zn": 15.13}, "method": "One cell of this glass, which learned potentials quenched from the melt and DFT then relaxed. One cell's values scatter about the glass's. Springs kept the hot anions from pairing. So fast a quench leaves more disorder than a real glass has, and the composition may really crystallise or unmix. VASP then calculated the cells in r²SCAN+rVV10 at one k-point, without spin. A cell counts as relaxed if no force is over 0.15 eV/Å. A learned potential proposes how the ions follow a strain or a field, and directions in which it slides are pinned. That can leave one cell's modulus a fifth too high. The moduli are Voigt's averages, an upper bound. Neighbours are counted within 1.32 times the cation's usual distance to its three nearest anions, and their means are over the cations. The mean bond length averages each kind of bond's median. The formation energy is from the elements' crystals and molecules, whose runs had their own cutoff and k-meshes, with no correction. The electrons' responses are plain r²SCAN's. The spectrum is of independent electrons on a finer mesh, with the empty bands raised by HSE06's shift. Tauc's line is fitted where α is 30,000 to 200,000 per cm, and no gap is given where it ends well below the cells' lowest transitions. The index is at 633 nm, from ε∞ in a finite field, with that spectrum's dispersion.", "check_against_measurements": {"summary": "Against measurements on dense films and bulk glasses of oxides and oxynitrides, this method's mean error, and its root-mean-square error in a change, were: density 1% low and 5% (45 cases); Young's modulus 18% low and 21% (29 cases); index 1% high and 3% (34 cases); dielectric constant κ 3% low and 37% (76 cases); Tauc gap 13% low and 23% (31 cases, and 1 with no value). Over amorphous materials of all sorts, they were 1% high and 2% for 50 bond lengths, and 1% high and 13% for 53 coordination numbers. No formation energy or thermal conductivity was compared.", "properties": {"density": {"bar": "met", "least_change_taken_as_resolved": "12%"}, "Young's modulus": {"bar": "missed, with an error in a change of 21% (23% among films), against a bar of 11% and 64% for predicting no change", "least_change_taken_as_resolved": "26%"}, "refractive index": {"bar": "missed, with an error in a change of 4.1% among films, against a bar of 3.5% and 19% for predicting no change", "least_change_taken_as_resolved": "7%"}, "dielectric constant κ": {"bar": "missed, with an error in a change of 37% (45% among films), against a bar of 15% and 90% for predicting no change", "least_change_taken_as_resolved": "57%"}, "mean bond length": {"bar": "missed, with an error in a change of 2.7% among films, against a bar of 2% and 22% for predicting no change", "least_change_taken_as_resolved": "4%"}, "mean coordination number": {"bar": "missed, with an error in a change of 13% (15% among films), against a bar of 10% and 69% for predicting no change", "least_change_taken_as_resolved": "17%"}}}, "atoms_in_the_cell": {"In": 22, "O": 58, "Sn": 5, "Zn": 15}, "density_g_per_cm3": 6.531, "youngs_modulus_gpa": 110.084, "mean_coordination": 5.333, "mean_bond_length_angstrom": 2.103, "formation_energy_ev_per_atom": -1.71, "bulk_modulus_gpa": 114.843, "shear_modulus_gpa": 41.069, "failures": [], "structure_from_the_learned_potential": {"cubic_cell_side_angstrom": 10.893, "positions_angstrom": {"In": [[3.785, 10.827, 9.986], [9.574, 0.636, 7.269], [7.146, 9.319, 4.741], [9.658, 3.137, 9.966], [8.12, 1.988, 4.772], [0.821, 8.195, 0.256], [2.61, 1.283, 7.237], [10.367, 4.518, 5.564], [8.35, 8.503, 7.812], [8.698, 9.612, 1.9], [2.501, 2.996, 10.73], [2.115, 3.931, 3.323], [3.706, 9.435, 5.999], [1.255, 0.07, 1.97], [10.319, 8.599, 5.105], [4.076, 5.864, 0.254], [7.442, 0.188, 9.712], [6.237, 3.206, 10.065], [7.331, 4.24, 2.218], [4.552, 1.439, 4.648], [5.922, 6.22, 7.687], [6.202, 8.2, 10.245]], "O": [[0.732, 6.926, 2.013], [10.798, 1.645, 8.874], [6.965, 7.422, 6.233], [0.69, 10.769, 6.758], [8.128, 8.32, 0.305], [2.814, 0.317, 5.151], [9.785, 4.2, 8.132], [8.072, 4.329, 10.798], [10.006, 1.846, 5.515], [6.3, 2.349, 3.937], [2.564, 4.521, 1.306], [1.103, 1.911, 2.992], [7.972, 2.149, 9.337], [2.468, 2.914, 8.614], [8.967, 8.372, 3.493], [7.632, 6.834, 8.992], [2.86, 5.752, 4.201], [5.554, 10.425, 5.686], [4.266, 5.389, 6.591], [6.069, 2.865, 1.244], [7.609, 1.431, 6.817], [2.379, 0.962, 0.272], [5.462, 1.168, 9.478], [10.376, 6.453, 10.325], [2.64, 8.008, 7.11], [4.806, 0.379, 2.653], [8.292, 4.059, 5.633], [9.259, 10.232, 8.923], [3.619, 10.509, 7.944], [4.737, 7.037, 9.256], [4.797, 9.463, 0.269], [8.791, 9.712, 6.08], [3.84, 8.598, 4.103], [1.249, 7.742, 4.854], [6.597, 9.518, 8.614], [4.284, 4.067, 10.079], [6.34, 8.735, 2.815], [1.501, 2.599, 5.981], [2.386, 9.212, 1.886], [7.826, 0.103, 3.536], [8.588, 2.607, 2.633], [3.857, 3.25, 3.985], [6.267, 4.187, 8.147], [0.942, 5.251, 6.944], [4.533, 2.097, 6.724], [6.221, 6.301, 0.62], [8.628, 5.859, 1.981], [0.264, 3.486, 0.472], [6.325, 5.428, 3.767], [2.199, 6.684, 10.409], [1.521, 9.411, 9.567], [0.102, 4.446, 3.542], [7.589, 0.175, 0.859], [0.23, 10.34, 3.789], [10.351, 7.843, 7.489], [9.589, 6.416, 5.044], [10.623, 10.03, 0.807], [4.032, 7.165, 1.964]], "Sn": [[8.381, 6.317, 0.008], [6.644, 1.227, 2.263], [4.467, 9.32, 2.271], [2.352, 7.456, 3.23], [0.837, 0.976, 4.901]], "Zn": [[0.065, 10.832, 9.837], [0.97, 9.049, 7.664], [10.532, 6.082, 8.271], [7.708, 5.938, 5.124], [4.657, 4.846, 4.704], [7.891, 3.362, 7.463], [6.06, 6.869, 2.515], [4.235, 3.766, 7.782], [0.864, 5.415, 0.593], [10.402, 3.023, 2.3], [2.344, 6.294, 6.092], [5.79, 0.699, 7.382], [0.777, 3.378, 7.736], [2.947, 7.661, 8.937], [10.002, 6.488, 3.134]]}}, "structure_relaxed_by_dft": {"cubic_cell_side_angstrom": 10.853, "positions_angstrom": {"In": [[3.722, 10.748, 9.931], [9.531, 0.643, 7.25], [7.116, 9.282, 4.732], [9.612, 3.128, 9.917], [8.08, 1.978, 4.748], [0.825, 8.166, 0.253], [2.592, 1.293, 7.19], [10.333, 4.45, 5.574], [8.328, 8.481, 7.787], [8.667, 9.569, 1.917], [2.505, 2.97, 10.711], [2.107, 3.908, 3.334], [3.679, 9.396, 5.962], [1.243, 0.071, 1.971], [10.275, 8.552, 5.096], [4.066, 5.826, 0.267], [7.391, 0.177, 9.677], [6.2, 3.184, 10.012], [7.28, 4.237, 2.196], [4.545, 1.432, 4.628], [5.911, 6.207, 7.654], [6.182, 8.159, 10.222]], "O": [[0.733, 6.904, 2.008], [10.76, 1.646, 8.837], [6.938, 7.418, 6.198], [0.695, 10.755, 6.738], [8.103, 8.286, 0.312], [2.787, 0.32, 5.1], [9.734, 4.186, 8.072], [8.037, 4.308, 10.733], [9.967, 1.868, 5.496], [6.274, 2.363, 3.906], [2.567, 4.495, 1.32], [1.093, 1.916, 2.974], [7.936, 2.124, 9.299], [2.46, 2.88, 8.597], [8.907, 8.312, 3.505], [7.62, 6.805, 8.951], [2.85, 5.733, 4.187], [5.523, 10.396, 5.641], [4.253, 5.384, 6.574], [6.024, 2.86, 1.222], [7.566, 1.407, 6.786], [2.355, 0.944, 0.282], [5.411, 1.148, 9.46], [10.347, 6.442, 10.28], [2.641, 7.973, 7.091], [4.776, 0.399, 2.62], [8.247, 4.038, 5.587], [9.219, 10.193, 8.902], [3.613, 10.475, 7.881], [4.731, 6.993, 9.237], [4.78, 9.427, 0.258], [8.766, 9.697, 6.064], [3.848, 8.564, 4.081], [1.275, 7.775, 4.845], [6.553, 9.47, 8.571], [4.261, 4.051, 10.03], [6.324, 8.728, 2.783], [1.483, 2.635, 5.935], [2.373, 9.182, 1.873], [7.798, 0.107, 3.531], [8.542, 2.593, 2.595], [3.851, 3.239, 3.977], [6.244, 4.182, 8.114], [0.952, 5.241, 6.94], [4.514, 2.095, 6.697], [6.217, 6.241, 0.653], [8.664, 5.783, 1.962], [0.271, 3.461, 0.451], [6.311, 5.413, 3.753], [2.187, 6.641, 10.379], [1.556, 9.403, 9.547], [0.096, 4.433, 3.542], [7.564, 0.163, 0.853], [0.181, 10.315, 3.766], [10.331, 7.844, 7.461], [9.593, 6.378, 5.07], [10.577, 9.989, 0.806], [4.021, 7.142, 1.948]], "Sn": [[8.365, 6.289, 0.013], [6.625, 1.232, 2.242], [4.449, 9.304, 2.255], [2.349, 7.43, 3.215], [0.82, 0.985, 4.874]], "Zn": [[0.06, 10.803, 9.815], [0.997, 9.034, 7.642], [10.497, 6.077, 8.232], [7.702, 5.927, 5.097], [4.655, 4.829, 4.697], [7.835, 3.338, 7.415], [6.009, 6.861, 2.534], [4.214, 3.758, 7.763], [0.858, 5.383, 0.602], [10.352, 3.026, 2.273], [2.343, 6.267, 6.071], [5.743, 0.667, 7.371], [0.788, 3.387, 7.742], [2.937, 7.582, 8.898], [10.0, 6.409, 3.151]]}}, "run_times": ["melt and quench on the learned potential PET-MAD-S 1.6 (with VASP's single points, to correct its pressure), 6 runs (100 to 102 atoms): 2,154 to 4,833 s each on 16 vCPUs (AMD EPYC, Intel Xeon).", "r²SCAN+rVV10 relaxation in VASP, 6 runs (100 to 102 atoms): 822 to 1,359 s each on 16 vCPUs (AMD EPYC, Intel Xeon).", "r²SCAN response to a field in VASP, 4 runs (100 to 102 atoms): 1,964 to 4,029 s each on 16 vCPUs (AMD EPYC, Intel Xeon).", "r²SCAN+rVV10 force constants in VASP, 4 runs (100 to 102 atoms): 1,440 to 2,127 s each on 16 vCPUs (AMD EPYC, Intel Xeon).", "r²SCAN+rVV10 elastic constants in VASP, 6 runs (100 to 102 atoms): 2,820 to 3,879 s each on 16 vCPUs (AMD EPYC).", "HSE06 levels in VASP, 4 runs (100 to 102 atoms): 277 to 600 s each on 16 vCPUs (AMD EPYC, Intel Xeon).", "r²SCAN optical spectrum in VASP, 4 runs (100 to 102 atoms): 1,455 to 2,692 s each on 16 vCPUs (AMD EPYC, Intel Xeon)."]}